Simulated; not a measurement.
{"property": "capture of carriers at a defect's level", "host": "Hf₀.₅Zr₀.₅O₂ in hafnia's polar orthorhombic form, with Hf and Zr in alternate (001) planes", "formula": "HfZrO4", "space_group": "Pc", "defect": "C on a site of O next to Ti on a site of Hf", "symbol": "C_O–Ti_Hf", "level": "(-2/-3)", "lies_on": "site 4 of O's 4 kinds (2 Hf and 2 Zr at a mean 2.19 Å in the crystal)", "series": ["Capture at the levels of C_O–Ti_Hf in Hf₀.₅Zr₀.₅O₂ in hafnia's polar orthorhombic form, with Hf and Zr in alternate (001) planes", "Capture at the (-2/-3) level of C_O in Hf₀.₅Zr₀.₅O₂ in hafnia's polar orthorhombic form, with Hf and Zr in alternate (001) planes, alone and with a neighbouring defect", "Capture at the (-2/-3) level of Ti_Hf in Hf₀.₅Zr₀.₅O₂ in hafnia's polar orthorhombic form, with Hf and Zr in alternate (001) planes, alone and with a neighbouring defect"], "method": "Every value is calculated by DFT, and not measured, in our plane-wave PAW DFT code. Each is under its method's name: the screened hybrid HSE06; DD-r²SCAN, which is r²SCAN with a share of 1/ε∞ = 0.205 of unscreened exact exchange; the middle-range hybrid HISS; or plain r²SCAN, whose gap is too narrow. The cell has 144 sites, on r²SCAN's lattice, with one mean-value k-point and smooth cutoffs centred on 510 eV (HSE06 and HISS) and 540 eV (DD-r²SCAN and r²SCAN). Each charge's start came from a search of many sites, shapes and spins in r²SCAN and HSE06, on an earlier build. HSE06 relaxed those starts. To find two states that a downhill path joins, one charge's structure is then given the other charge and relaxed. Each method relaxed both states at those spins, and followed each along the line through the minima, with closed shells kept unpolarised. Lower electronic states were searched for at both minima's structures, and not at the other points. The points take a looser SCF tolerance than the default, which moved a test's energy by under 0.2 meV. Where the carrier leaves its orbital on the defect, the difference of the two curves is extended as a straight line. Levels have Kumagai and Oba's correction (Phys. Rev. B 89, 195205), and count from that method's own band edges. The ions beyond the cell are added, as a second vibration that a point charge displaces, to the relaxation energies, Huang–Rhys factors, light, barriers and cross-sections. Cross-sections follow Alkauskas, Yan and Van de Walle (Phys. Rev. B 90, 075202), on each method's anharmonic curves. All take HSE06's electron–phonon coupling with the bands within 26 meV of the edge, uncorrected for the cell's charge, and a point charge's Sommerfeld factor at HSE06's harmonic mean mass. That analysis is by our own code. There is no spin–orbit coupling, dispersion term, vibrational entropy or narrowing of the gap by vibrations.", "lab_check": {"result": "This kind missed most of the marks that were set before it was compared with measurements. Only its levels passed. The figures are HSE06's, mostly for Si, Ge and GaN, and no gate oxide or silicon nitride was checked.", "levels": "Passed in HSE06 and DD-r²SCAN, and missed in the other two. 55 of 57 were found, and missed by 0.13 eV on average (10% of the gap), and by up to 0.67. DD-r²SCAN's missed by 0.13, HISS's by 0.18 and r²SCAN's by 0.28. Differences within a host missed by 0.14 eV, which is 90% of their mean size, though those over 0.2 eV had the right sign in 93% of pairs. The only three in oxides (Ga₂O₃ and ZnO) were all about 0.4 eV too shallow (34 to 71% of their depth). HSE06's gaps of GaN and AlN are 8% too narrow, and the other hybrids' 5 to 16% too wide. Oxides' gaps may be further off.", "relaxation_energies": "Missed. 20 were too large by 0.17 eV on average (53% of the measured mean), as an offset and not a factor, and the other hybrids' were larger still. In GaN about 0.07 eV of that comes from how the measured ones are defined. Changes within a host were good to 28%, and those over 0.1 eV had the right sign in 96% of pairs. Ten phonon energies were 37% too low, largely as they leave out the ions beyond the cell.", "light": "Missed. All 16 energies were too low, by 0.45 eV on average (17%; DD-r²SCAN's missed by 12% and HISS's by 11%) and by up to 1.3 in ZnO, though changes over 0.2 eV within a host all had the right sign. Ten widths in GaN were within 11% on average, but their order was unreliable.", "cross_sections": "Missed badly. 30 of 44 got a value. The 16 that release under three times their relaxation energy were off by a median factor of 10, and by up to 10⁵. The other 14 were off by a median factor of about 6,000, and by up to 10¹⁰ or more, nearly all too low, as were all 7 at attractive centres.", "barriers": "Missed. The cross-sections' own had a value for only 11, which missed by 0.02 eV on average, or as much as their size. Of the 16 classical barriers on the curves, 8 were under 0.1 eV, and the rest were 0.12 to 2.3 eV. So a high barrier or a small cross-section here doesn't show that the real capture is slow."}, "known_error": "A random sample, of 69 levels of 25 defects, was repeated in HSE06 in a cell about twice as large, at one k-point. In gaps over 2 eV the levels moved by 0.3% of the gap on average, the relaxation energies by 1.5% of their mean and the barriers by 5% of theirs. In narrower gaps those were 1.3%, 7% and 27%, the last mostly in a few cases. Cross-sections typically moved under twofold, but at worst by over 10⁵ (in Ge). By the later, fuller set of those repeats, about one in nine distances between the minima, and one in seven Huang–Rhys factors, moved by 10% or more. Searching 26 crossings in all coordinates changed their barriers by about 20% of their mean, and lowered 5 by over 0.1 eV. In a small cell, VASP's HSE06 repeated 172 sums of the two relaxation energies to 0.3% of their mean in the wider gaps, and to 0.5% in the narrower. In one more it ended in another electronic state, and was 55% higher. A barrier that rests on an extended curve is rough. Searching 61 defects again, with three times the random moves, found a lower state at 7 of their 183 stable charges (4%).", "definitions": "Q is the mass-weighted distance along the straight line from the higher charge's minimum (x = 0) to the lower's (x = 1). A charge's relaxation energy is its energy at the other's structure above its own minimum. Its phonon energy is from the cell's curvature along Q about that minimum, and its Huang–Rhys factor counts the phonons in its relaxation. A barrier on the curves is the least classical energy at which the two states meet, with the carrier at its band's edge. Tunnelling or a crossing off the line can make a real activation energy far lower, and a repulsive centre's field adds to it. Marcus's is (released − λ)²/4λ, for the mean relaxation energy λ, where the two are within twofold. A capture is inverted if it releases more than the final charge's relaxation energy. Light's energies are vertical ones, between the level and that band's edge. They're given where they lie in the gap and both charges keep the carrier on the defect, and don't show that it glows. A width is at half height, for a Gaussian. It takes one vibration along the line for all those in the cell, and so is narrower than they would give wherever soft and stiff ones both take part. A cross-section is for direct capture by many phonons alone, into one final structure, and is the coefficient over √(3kT/m), with the density-of-states mass. It leaves out capture through excited or hydrogen-like states, other vibrations, Auger capture and light, so a real one can be far larger. The carrier is taken to be in its band, though many oxides trap holes by themselves. A host's atom between the sites, with an empty site beside it, has sometimes just swung aside by about 1 Å, with its bonds whole. A small v is a vacancy.", "notes_with_values_in_HSE06_unless_they_name_another_method": ["In this host HSE06 traps a hole with no defect, about 0.35 eV from its band's edge. So a defect binds one only by as much as its level is deeper than that.", "Some of these results are doubtful; see the notes after them."], "band_gap_eV": {"HSE06": 5.62, "DD-r²SCAN": 6.33, "HISS": 6.49, "r²SCAN": 4.47}, "level_above_valence_band_eV": {"HSE06": 4.76, "DD-r²SCAN": 5.05, "HISS": 5.1, "r²SCAN": 4.2}, "distance_between_the_minima_u½Å": {"HSE06": 2.19, "DD-r²SCAN": 2.17, "HISS": 2.27, "r²SCAN": 1.83}, "longest_move_of_an_atom_Å": {"HSE06": 0.2, "DD-r²SCAN": 0.19, "HISS": 0.21, "r²SCAN": 0.16}, "part_of_each_relaxation_energy_from_ions_beyond_the_cell_eV": 0.29, "states": [{"charge": -2, "net_spin_μB": 0, "structure_in_HSE06": "One C lies on a 4-fold site of O, with 1 Ti at 1.85 Å, 1 Hf at 2.14 Å, 2 Zr at 2.14 to 2.20 Å and 5 O at 2.56 to 2.76 Å. One Ti lies 0.35 Å from a 7-fold site of Hf, with 1 C at 1.85 Å and 6 O at 1.99 to 2.63 Å. Those two atoms are 1.85 Å apart.", "relaxation_energy_eV": {"HSE06": 0.99, "DD-r²SCAN": 1.02, "HISS": 1.12, "r²SCAN": 0.81}, "phonon_energy_meV": {"HSE06": 39, "DD-r²SCAN": 40, "HISS": 41, "r²SCAN": 39}, "Huang_Rhys_factor": {"HSE06": 22.0, "DD-r²SCAN": 22.0, "HISS": 24.0, "r²SCAN": 17.0}}, {"charge": -3, "net_spin_μB": 1, "structure_in_HSE06": "One C lies on a 4-fold site of O, with 1 Ti at 2.06 Å, 2 Zr at 2.08 to 2.12 Å, 1 Hf at 2.09 Å and 3 O at 2.60 to 2.64 Å. One Ti lies on a 7-fold site of Hf, with 1 C at 2.06 Å and 6 O at 2.12 to 2.47 Å. Those two atoms are 2.06 Å apart.", "relaxation_is_a_rough_one_from_an_extended_curve_in": "r²SCAN", "relaxation_energy_eV": {"HSE06": 1.03, "DD-r²SCAN": 1.06, "HISS": 1.19, "r²SCAN": 0.74}, "phonon_energy_meV": {"HSE06": 35, "DD-r²SCAN": 36, "HISS": 36, "r²SCAN": 35}, "Huang_Rhys_factor": {"HSE06": 25.0, "DD-r²SCAN": 25.0, "HISS": 28.0, "r²SCAN": 16.0}}], "electron_capture": {"reaction": "C_O–Ti_Hf(-2) + e⁻ → C_O–Ti_Hf(-3)", "centre": "repulsive", "energy_released_eV": {"HSE06": 0.85, "DD-r²SCAN": 1.28, "HISS": 1.39, "r²SCAN": 0.26}, "barrier_rests_on_an_extended_curve_in": "DD-r²SCAN", "barrier_on_the_curves_eV": {"HSE06": 0.01, "DD-r²SCAN": 0.01, "HISS": 0.01, "r²SCAN": 0.09}, "Marcus's_barrier_eV": {"HSE06": 0.01, "DD-r²SCAN": 0.01, "HISS": 0.01, "r²SCAN": 0.08}, "emitted_light_eV": {"DD-r²SCAN": 0.21, "HISS": 0.2}, "absorbed_light_that_frees_the_carrier_eV": {"HSE06": 1.84, "DD-r²SCAN": 2.29, "HISS": 2.51, "r²SCAN": 1.08}, "direct_multiphonon_cross_section_at_300_K_cm²": {"HSE06": 7.8e-19, "DD-r²SCAN": 8.1e-19, "HISS": 8.9e-19, "r²SCAN": 3.6e-20}, "its_range_among_the_hybrids_in_decades": 0.1, "in_HSE06": {"coupling_eV_per_u½Å": 0.014, "coupling_taken_at": "C_O–Ti_Hf(-3)", "Sommerfeld_factor_at_300_K": 0.0004, "coefficient_at_300_K_cm³_per_s": 6.8e-12, "cross_section_cm²": {"150 K": 8.1e-20, "450 K": 2.1e-18}, "its_activation_energy_near_300_K_eV": 0.07}}, "hole_capture": {"reaction": "C_O–Ti_Hf(-3) + h⁺ → C_O–Ti_Hf(-2)", "centre": "attractive", "energy_released_eV": {"HSE06": 4.76, "DD-r²SCAN": 5.05, "HISS": 5.1, "r²SCAN": 4.2}, "barrier_rests_on_an_extended_curve_in": "HSE06, DD-r²SCAN, HISS and r²SCAN", "barrier_on_the_curves_eV": {"HSE06": "over 2.5", "DD-r²SCAN": "over 2.5", "HISS": "over 2.5", "r²SCAN": "over 2.5"}, "Marcus's_barrier_eV": {"HSE06": "over 2.5", "DD-r²SCAN": "over 2.5", "HISS": "over 2.5", "r²SCAN": "over 2.5"}, "emitted_light_eV": {"HSE06": 3.78, "DD-r²SCAN": 4.04, "HISS": 3.98, "r²SCAN": 3.39}, "its_width_at_0_K_eV": {"HSE06": 0.5, "DD-r²SCAN": 0.5, "HISS": 0.52, "r²SCAN": 0.48}, "absorbed_light_that_frees_the_carrier_eV": {"DD-r²SCAN": 6.12, "HISS": 6.29}, "doubts_on_the_cross_section": "In HSE06 the capture releases over three times its relaxation energy, where one vibration gives far too little, and other routes usually take over. An attractive centre often captures much faster through its hydrogen-like states.", "direct_multiphonon_cross_section_at_300_K_cm²": {"HSE06": "under 1e-24", "DD-r²SCAN": "under 1e-24", "HISS": "under 1e-24", "r²SCAN": "under 1e-24"}, "in_HSE06": {"coupling_eV_per_u½Å": 0.04, "coupling_taken_at": "C_O–Ti_Hf(-3)", "Sommerfeld_factor_at_300_K": 27.0}}, "agreement_between_methods": {"the_level_lies": {"in the gap's upper half": "HSE06, DD-r²SCAN, HISS and r²SCAN"}, "the_lower_barrier_on_the_curves_is": {"the electron's": "HSE06, DD-r²SCAN, HISS and r²SCAN"}, "the_electron's_capture_is": {"not inverted": "HSE06 and r²SCAN", "inverted": "DD-r²SCAN and HISS"}, "the_hole's_capture_is": {"inverted": "HSE06, DD-r²SCAN, HISS and r²SCAN"}, "range_of_λ_among_the_hybrids_as_percent_of_its_mean": 14}, "atoms_in_HSE06": {"orbital_that_takes_the_carrier": "By Löwdin's projections at x = 0.5 and one k-point, which can make like atoms differ, it has 83% on Ti1 (mostly d), and 1% on the half of the atoms that is furthest from the defect.", "bonds_and_near_distances_that_change_most_Å_from_-2_to_-3": ["C1–Ti1 1.854 → 2.056", "O5–Ti1 2.374 → 2.173", "O6–Ti1 2.627 → 2.474", "O1–Ti1 1.991 → 2.117", "O3–Ti1 2.120 → 2.233", "O2–Ti1 2.031 → 2.125"], "columns": "atom | place at x = 0, in Å from the defect's middle | move to x = 1, in Å | moments at x = 0 and 1, in μB | Bader charges likewise", "nearest_atoms": ["C1 | 0.50 0.59 0.51 | -0.01 0.01 0.01 | 0.00 -0.01 | -1.69 -1.82", "Ti1 | -0.50 -0.59 -0.51 | -0.12 -0.10 -0.12 | 0.00 0.88 | 2.17 1.97", "O1 | -0.15 -1.84 1.00 | -0.02 -0.01 0.08 | 0.00 0.01 | -1.33 -1.34", "O2 | -2.11 0.18 0.46 | -0.09 0.00 0.02 | 0.00 0.01 | -1.36 -1.38", "O3 | 0.33 0.59 -2.06 | 0.06 0.06 -0.05 | 0.00 0.01 | -1.38 -1.38", "Zr1 | 1.58 -0.73 1.80 | -0.04 0.03 -0.03 | 0.00 0.01 | 2.58 2.52", "Hf1 | 1.91 1.58 -0.76 | -0.04 -0.03 0.02 | 0.00 0.00 | 2.67 2.62", "O4 | 0.99 -1.78 -1.51 | 0.02 -0.04 -0.07 | 0.00 0.01 | -1.36 -1.37", "Zr2 | -1.03 1.56 1.75 | 0.04 -0.04 -0.04 | 0.00 0.00 | 2.62 2.56", "O5 | -1.65 -2.42 -1.50 | 0.01 0.00 0.03 | 0.00 0.01 | -1.35 -1.37", "O6 | -2.38 0.36 -2.09 | 0.03 -0.04 0.01 | 0.00 0.01 | -1.36 -1.37", "O7 | 0.33 0.62 3.13 | 0.01 0.01 0.02 | 0.00 0.00 | -1.39 -1.38", "O8 | 3.24 0.28 0.51 | 0.01 0.01 -0.01 | 0.00 0.00 | -1.38 -1.38"]}, "curves_in_HSE06": {"columns": "x | Q in u½Å | the cell's energy in eV above its own minimum, of C_O–Ti_Hf(-2) | of C_O–Ti_Hf(-3). Brackets mark a point that the curve leaves out, as one charge's electrons are changing their state there or before it, and a dash one that wasn't obtained.", "points": ["-1.51 | -3.29 | 2.632 | –", "-1.15 | -2.52 | 1.429 | –", "-0.79 | -1.73 | 0.628 | –", "-0.42 | -0.92 | 0.164 | (1.288)", "0.00 | 0.00 | 0.000 | 0.741", "0.25 | 0.55 | 0.050 | 0.412", "0.50 | 1.09 | 0.192 | 0.180", "0.75 | 1.64 | 0.413 | 0.044", "1.00 | 2.19 | 0.702 | 0.000", "1.44 | 3.16 | 1.356 | 0.131", "1.95 | 4.27 | 2.300 | 0.588", "2.49 | 5.44 | 3.498 | 1.390", "3.06 | 6.68 | (5.053) | 2.606"]}, "host_crystal": {"primitive_cell_Å": ["0.0000 5.0511 0.0000", "-0.0077 0.0000 5.0781", "5.2654 0.0000 -0.0080"], "supercell_matrix": [[-2, 1, -1], [1, -2, -1], [-1, -2, 1]], "nearest_image_Å": 12.5, "means_over_directions_in_r²SCAN": {"optical_permittivity": 4.88, "static_permittivity": 23.6, "mean_longitudinal_optical_phonon_meV": 83}, "masses_of_one_band_and_valley_in_HSE06": {"electron": {"density_of_states": 1.8, "harmonic_mean": 1.8}, "hole": {"density_of_states": 2.5, "harmonic_mean": 1.7}}}, "notes_on_the_results": {"notes_with_values_in_HSE06_unless_they_name_another_method": ["This C_O–Ti_Hf(-2) lies 0.06 eV above the lowest that was found at that charge. The level between the two charges' lowest states is at 4.82 eV from the valence band's edge.", "In the search for starts this pair at -3 lay above its separated parts at every Fermi level, so there it isn't bound, and would last only while they can't move."]}, "run_times": ["HSE06 relaxation and search for lower electronic states in our DFT code, 3 runs (144 atoms): 38 to 47 s each on one H100.", "HSE06 in our DFT code: both charges' relaxations, the points of both curves, and the searches for lower electronic states (144 atoms): 288 s on one H100.", "HSE06 relaxation of the perfect supercell, and band edges in the primitive cell, in our DFT code (144 atoms): 24 s on one H200.", "HSE06 electron–phonon couplings with the band edges in our DFT code (144 atoms): 125 s on one H100.", "DD-r²SCAN in our DFT code: both charges' relaxations, the points of both curves, and the searches for lower electronic states (144 atoms): 320 s on one H100.", "DD-r²SCAN relaxation of the perfect supercell, and band edges in the primitive cell, in our DFT code (144 atoms): 24 s on one H200.", "HISS in our DFT code: both charges' relaxations, the points of both curves, and the searches for lower electronic states (144 atoms): 352 s on one H100.", "HISS relaxation of the perfect supercell, and band edges in the primitive cell, in our DFT code (144 atoms): 34 s on one H200.", "r²SCAN in our DFT code: both charges' relaxations, the points of both curves, and the searches for lower electronic states (144 atoms): 876 s on 32 vCPUs (Intel Xeon 6975P-C).", "r²SCAN relaxation of the perfect supercell, and band edges in the primitive cell, in our DFT code (144 atoms): 17 s on 32 vCPUs (AMD EPYC)."]}